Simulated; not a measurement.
{"formula": "K4AsH", "space_group": "C2/c", "property": "band gap", "method": {"name": "HSE06, without phonons or spin–orbit coupling, but for the values that name the coupling", "program": "dft", "known_error": "In our tests on 150 semiconductors to which it gave 1 to 4 eV, HSE06 missed the measured gap by 0.3 eV on average, and was up to about 1 eV too narrow in ionic ones."}, "notes": ["HSE06's band edges were sought on its k-mesh, at points where the ground state's bands lie at or near their edges, and where its own levels pointed to a narrower gap. So a place that symmetry doesn't fix is usually taken from those bands, and is only rough.", "Coordinates of k are in the reciprocal axes of the conventional cell."], "structure": {"cell": {"a": 9.723, "b": 15.889, "c": 7.119, "beta": 127.9}, "sites": [["K", "8f", 0.137, 0.2043, 0.1203], ["K", "8f", 0.233, 0.4712, 0.2672], ["As", "4e", 0, 0.6323, 0.25], ["H", "4e", 0, 0.0761, 0.25]], "relaxed_in": "r²SCAN+rVV10", "starting_structure": "a calculated one from the Alexandria database"}, "values": {"band_gap_eV": 1.11, "gap_type": "indirect", "valence_top_at": "zone-boundary point k = (0, 1, 0)", "conduction_bottom_at": "near k = (0.23, 0, 0.01)", "least_direct_gap_eV": 1.2, "least_direct_gap_at": "near k = (0.23, 0, 0.01)", "band_gap_with_spin_orbit_eV": 1.1}, "ground_state": {"method": "r²SCAN+rVV10", "program": "dft", "energy_above_hull_meV_per_atom": 65, "band_gap_eV": 0.85, "magnetic_order": "none"}, "notes_on_the_results": {"notes": ["The gap with spin–orbit coupling is HSE06's, less the 0.01 eV that the coupling takes from the gap in r²SCAN on this structure."]}, "run_times": {"this_property": ["HSE06 single point with band energies (12 atoms, 45 k-points, bands at 8 k-points): 31 s on 32 vCPUs (Intel Xeon).", "r²SCAN single point, 2 runs (12 atoms): 12 s (24 k-points) and 29 s (90 k-points) on 4 vCPUs (Intel Xeon).", "r²SCAN single point with band energies, 2 runs (12 atoms, 60 k-points): 10 s (bands at 35 k-points) and 12 s (bands at 113 k-points) on 16 vCPUs (Intel Xeon).", "r²SCAN+SOC single point with band energies (12 atoms, 36 k-points, with a search for the band edges over many further k-points): 17 s on 16 vCPUs (Intel Xeon).", "Together these used 30 vCPU-minutes.", "Of these, the runs added for a study of the band edges with spin–orbit coupling (methods run: r²SCAN, r²SCAN+SOC) used 13 vCPU-minutes.", "A calculation may also rest on runs that weren't added for it."]}}